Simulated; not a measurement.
{"formula": "Ba2GeAsP", "space_group": "P2_1/m", "property": "orbital make-up of the electronic states", "method": {"name": "r²SCAN+rVV10, with Löwdin's projections of the states", "program": "our DFT code", "known_error": "In our tests on 61 crystals, our DFT code and VASP agreed within 0.05 eV on a centre and 1 point on a share nine times in ten, but another choice of orbitals often changes a share by 10 to 60% of itself, and typically moves a centre by 0.1 eV, or by 0.3 for an early metal's d and 0.7 for a metal's p."}, "notes": ["Our DFT code projects the states on free atoms' orbitals, made orthogonal by Löwdin's method, and our own script averages over energy, so counts and shares are approximate.", "A shell's centre is the mean energy of the middle 80% of its filled states, over all its element's atoms, and its marks are the means around their 10% and 90% points. Its count includes its share of the bonds, so a formally empty shell has one too.", "Energies are from the Fermi level, and states are counted down to −17 eV. A shell may have gaps between its marks, so its centre is a mean and needn't be a level. Weight in a distant band can pull a mark far out, and the centre too.", "Densities of states are of both spins, and are converged to about 5%, except beside narrow peaks and in dips. Those at the Fermi level are averaged over about 0.1 eV, so beside a steep edge they take in its tail.", "The rest of the states lies in shells that aren't named, such as most elements' outer s, or in no orbital, as between the atoms. Most metals' empty p shells aren't projected on, so their neighbours' counts and shares take in part of that weight.", "The empty d shell of Ba is projected on for the shares, and not for the counts.", "The d shell of Ba is wide enough to take in part of the neighbours' states, so its weight at the Fermi level can be too high.", "These states are calculated without spin–orbit coupling, which would split Ba 5p."], "structure": {"cell": {"a": 7.758, "b": 4.476, "c": 8.81, "beta": 90.69}, "sites": [["Ba", "2e", 0.2428, 0.25, 0.4891], ["Ba", "2e", 0.2419, 0.25, 0.0045], ["Ge", "2e", 0.5844, 0.25, 0.2678], ["As", "2e", 0.8949, 0.25, 0.2486], ["P", "2e", 0.5461, 0.25, 0.7624]], "relaxed_in": "r²SCAN+rVV10", "starting_structure": "a calculated one from the Alexandria database"}, "values": {"filled_shells": {"Ba 5p": {"electrons_per_atom": 6.0, "centre_eV": -13.67, "lower_mark_eV": -14.1, "upper_mark_eV": -12.8}, "Ge 4s": {"electrons_per_atom": 1.5, "centre_eV": -8.7, "lower_mark_eV": -12.5, "upper_mark_eV": -3.3}, "Ge 4p": {"electrons_per_atom": 3.0, "centre_eV": null, "lower_mark_eV": null, "upper_mark_eV": -0.7}, "As 4s": {"electrons_per_atom": 1.7, "centre_eV": -10.17, "lower_mark_eV": -12.3, "upper_mark_eV": -6.8}, "As 4p": {"electrons_per_atom": 4.4, "centre_eV": -2.03, "lower_mark_eV": -5.0, "upper_mark_eV": -0.9}, "P 3p": {"electrons_per_atom": 4.2, "centre_eV": -2.67, "lower_mark_eV": -6.3, "upper_mark_eV": -1.1}}, "states_at_the_fermi_level_per_eV_per_atom": 0.31, "mean_states_per_eV_per_atom_in_ranges_from_the_fermi_level": {"−1.5 to 0 eV": 0.44, "−0.3 to 0 eV": 0.25, "0 to 0.3 eV": 0.25, "0 to 1.5 eV": 0.33}, "shares_at_the_fermi_level_percent": {"Ba 5d": 31, "Ge 4p": 24, "P 3p": 21, "As 4p": 13, "Ge 4s": 5, "the rest": 7}, "states_at_the_fermi_level_per_eV_per_atom_of_its_element": {"Ba 5d": 0.23, "Ge 4s": 0.077, "Ge 4p": 0.37, "As 4s": 0.002, "As 4p": 0.19, "P 3p": 0.32}}, "ground_state": {"method": "r²SCAN+rVV10", "program": "our DFT code", "energy_above_hull_meV_per_atom": 95, "magnetic_order": "none"}, "notes_on_the_results": {"notes": ["Part of Ge 4p lies far down, among the s bands, which pull its lower mark down to −11.1 eV, and can pull its centre too, which comes out at −3.76 eV, so neither is given as a value.", "Within 1.5 eV of the Fermi level the density of states, per eV and atom and averaged over about 0.1 eV, is highest (0.71) at −1.40 eV. Within 1.5 eV of the Fermi level it is lowest (0.16) at +0.40 eV."]}, "run_times": {"this_property": ["Our DFT code, r²SCAN+rVV10 single point with density of states, 2 runs (10 atoms, 160 k-points, 1,080-point k-mesh for the density of states): 31 to 43 s each on 16 vCPUs (AMD EPYC).", "Of these, the runs added for the analysis of the shells (methods run: r²SCAN+rVV10) used 11 vCPU-minutes.", "Of these, the runs added for the analysis of the Fermi level (methods run: r²SCAN+rVV10) used 8.3 vCPU-minutes.", "A calculation may also rest on runs that weren't added for it."]}}